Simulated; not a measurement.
{"formula": "Mn2Al3Si3O11(OH)3", "space_group": "P2_1/m", "property": "the thermal expansion, the Grüneisen parameter, and the volume and bulk modulus when warm", "method": {"name": "quasi-harmonic phonons, starting from the crystal as relaxed in r²SCAN+U (U = 1.7 eV on Mn)", "program": "The DFT code; the learned potential PET-OMat", "settings": {"functional": "PBEsol", "axes": false}, "run_in": "PBEsol", "by_quantity": ["bulk modulus: PBEsol, Reuss's bound at 300 K, on the crystal relaxed again in that", "Grüneisen parameter: PBEsol, quasi-harmonic to first order, at 300 K, on the crystal relaxed again in that", "heat capacity: PBEsol, quasi-harmonic to first order, at constant pressure, with the electrons' part, if any, at 300 K, on the crystal relaxed again in that", "linear thermal expansion: PBEsol, quasi-harmonic to first order, at 300 K, on the crystal relaxed again in that; a mean over directions", "mean linear thermal expansion: PBEsol, quasi-harmonic to first order, on the crystal relaxed again in that; a mean over directions"], "in_general": "Phonons at a few wavevectors are calculated with the crystal pulled and pushed, after relaxing it in the chosen functional. Grüneisen's relation gives the expansion, at the volume of 0 K. Further anharmonicity and magnetic disorder are left out. For 50 simple crystals at 300 K, PBEsol and r²SCAN were typically 5–10% off measurement, and one time in ten a quarter off (Adachi, 2009; Corruccini and Gniewek, 1961; others). The DFT code gives the forces and stresses. Our own scripts take the compliance and the phonons by finite differences, and sum over the modes. Learned potentials, on structures that they relaxed, usually guide the choice of wavevectors and swelling.", "caveats": ["Learned potentials only chose its wavevectors and screened its stability.", "This first-order formula was chosen here over the full quasi-harmonic one because it matched measured expansions better, and this crystal may have been among those compared.", "This is ideal sursassite. The mineral also holds some Ca, Mg and Fe."]}, "values": {"mean_linear_thermal_expansion_at_300_K_by_PBEsol_in_10⁻⁶/K": 7.5, "mean_linear_thermal_expansion_from_300_to_1000_K_by_PBEsol_in_10⁻⁶/K": 9.4, "mean_Grüneisen_parameter_at_300_K_by_PBEsol": 1.08, "thermal_pressure_coefficient_at_300_K_by_PBEsol_in_MPa/K": 3.0, "Reuss_bulk_modulus_at_300_K_by_PBEsol_in_GPa": "131.2 (and 138.5 at 0 K without vibrations)", "heat_capacity_at_constant_pressure_at_300_K_by_PBEsol_in_J/(K·mol_of_atoms)": 15.3, "volume_at_300_K_with_vibrations_by_PBEsol_in_Å³_per_atom": "9.14 (and 9.04 without them)", "mean_linear_thermal_expansion_at_300_K_in_the_full_quasi-harmonic_approximation_by_PBEsol_in_10⁻⁶/K": 7.7, "share_of_the_positive_part_of_the_expansion_at_300_K_that_modes_with_a_negative_Grüneisen_parameter_cancel_by_PBEsol_in_%": 0}, "structure": {"cell": {"a": 8.65, "b": 5.753, "c": 9.694, "beta": 109.17}, "sites": [["Mn", "2e", 0.2462, 0.25, 0.327], ["Mn", "2e", 0.3352, 0.25, 0.6882], ["Al", "2a", 0, 0, 0], ["Al", "2b", 0.5, 0, 0], ["Al", "2c", 0, 0, 0.5], ["H", "2e", 0.0543, 0.25, 0.7317], ["H", "2e", 0.2076, 0.25, 0.9682], ["H", "2e", 0.4479, 0.25, 0.1761], ["Si", "2e", 0.6568, 0.25, 0.4886], ["Si", "2e", 0.7067, 0.25, 0.806], ["Si", "2e", 0.8073, 0.25, 0.1941], ["O", "2e", 0.0597, 0.25, 0.6308], ["O", "2e", 0.088, 0.25, 0.924], ["O", "2e", 0.4127, 0.25, 0.0673], ["O", "2e", 0.4943, 0.25, 0.3511], ["O", "2e", 0.5714, 0.25, 0.8928], ["O", "2e", 0.5911, 0.25, 0.6323], ["O", "2e", 0.9132, 0.25, 0.0827], ["O", "2e", 0.9496, 0.25, 0.3602], ["O", "4f", 0.1852, 0.5165, 0.1677], ["O", "4f", 0.2279, 0.5137, 0.4997], ["O", "4f", 0.3085, 0.5222, 0.8328]], "relaxed_in": "r²SCAN+U (U = 1.7 eV on Mn)", "starting_structure": "a measured one from the Crystallography Open Database"}, "notes_on_the_results": {"notes": ["Thermal expansion, quasi-harmonic to first order, in the DFT code with PBEsol, after relaxing the crystal again in that method, to 9.04 Å³ per atom. Its largest moment there is 4.12 μB, where r²SCAN+U gave 4.28. The phonons are frozen waves at one special wavevector, in a supercell of 100 atoms, with the crystal pulled and pushed by up to 0.8%. The wavevectors were chosen by the learned potential PET-OMat, which gives 8.7 × 10⁻⁶/K for the mean coefficient, on a structure that the potential relaxed and DFT didn't. In our tests on smaller cells such a set typically missed a denser one's mean coefficient by 1%, and one time in ten by 4%.", "At 300 K the mean linear coefficient is 7.5 × 10⁻⁶/K. The mean coefficient is 2.9 at 100 K, 5.8 at 200 K, 8.5 at 400 K, 9.2 at 500 K, 9.8 at 700 K, 10.2 at 1000 K and 10.3 at 1300 K, and averages 9.4 from 300 to 1000 K. The modes and the stiffness are kept as at 0 K, so a real crystal's coefficient usually rises further when hot.", "At 300 K the coefficient is the mean Grüneisen parameter, 1.08, times the heat capacity, 2.77 J/(K cm³), over three times the bulk modulus, 133.7 GPa by Reuss's bound, all at the volume that zero-point motion gives at 0 K. The first two multiply to the thermal pressure coefficient, by which the pressure rises at fixed volume: 3.00 MPa/K. The full quasi-harmonic approximation, which lets the crystal soften as it swells and here, as a simplification, takes each frequency as a straight line in the strain, gives 7.7 × 10⁻⁶/K, and in insulators tends to overshoot.", "The lowest third of the modes, at 218 cm⁻¹ on average and with 51% of their kinetic energy on O, have a Grüneisen parameter of 1.30, and add 4.5 × 10⁻⁶/K to the mean coefficient. For the middle third (459 cm⁻¹, 72% on O) those are 0.90 and 2.3, and for the highest (1134 cm⁻¹, 44% on O) 0.78 and 0.7. In our test, a finer set of wavevectors typically moved such a parameter by under 0.1, but by up to 0.4, and a frequency by up to 6%. Modes with a negative Grüneisen parameter cancel under 1% of what the rest adds.", "Zero-point motion changes the static crystal's volume by +0.73%, and warming to 300 K by a further +0.37%, which makes 9.14 Å³ per atom. That takes the bulk modulus from the static crystal's 138.5 GPa to 131.2. The heat capacity at 300 K is 15.2 J/(K·mol of atoms) at constant volume, and 15.3 at constant pressure.", "The calculated modes' frequencies follow, in cm⁻¹ at the volume of 0 K, with each one's Grüneisen parameter under an even pressure in brackets. At q = (1/2, 0, 0): 67 (2.70), 84 (0.39), 91 (1.27), 102 (1.45), 115 (1.63), 119 (3.04), 121 (0.78), 128 (2.56), 145 (2.25), 147 (1.96), 155 (2.17), 156 (0.83), 159 (1.22), 163 (0.75), 163 (1.38), 163 (2.28), 165 (0.83), 175 (2.01), 178 (0.75), 180 (2.77), 198 (0.97), 205 (1.48), 215 (0.76), 226 (1.40), 227 (0.65), 228 (0.70), 236 (0.78), 237 (2.32), 237 (0.99), 250 (1.48), 251 (1.17), 255 (1.23), 259 (0.93), 267 (1.57), 267 (0.95), 272 (0.54), 276 (0.97), 278 (1.15), 281 (0.75), 296 (0.75), 301 (0.73), 302 (0.67), 302 (2.05), 312 (1.20), 318 (0.94), 319 (0.85), 323 (1.21), 331 (0.68), 334 (0.93), 336 (0.53), 339 (1.19), 348 (0.58), 350 (1.09), 352 (1.28), 354 (0.92), 361 (1.14), 362 (1.07), 368 (0.50), 370 (1.56), 373 (0.74), 383 (0.75), 386 (0.96), 389 (0.35), 402 (0.71), 403 (1.04), 408 (0.70), 414 (1.41), 421 (0.80), 421 (0.85), 423 (0.46), 440 (1.17), 440 (0.74), 441 (1.18), 442 (0.84), 453 (1.04), 455 (1.17), 463 (0.75), 480 (1.00), 491 (0.65), 493 (0.73), 495 (1.03), 499 (0.76), 502 (0.99), 503 (0.51), 506 (1.36), 517 (0.90), 524 (0.75), 525 (0.87), 526 (0.67), 530 (0.70), 530 (0.52), 538 (1.00), 551 (0.92), 552 (0.98), 558 (1.05), 567 (0.86), 572 (0.96), 576 (0.72), 581 (0.96), 597 (0.78), 601 (0.91), 603 (0.84), 615 (0.89), 625 (0.44), 628 (0.84), 642 (1.02), 679 (0.63), 684 (0.64), 688 (0.77), 711 (0.58), 776 (0.93), 778 (0.85), 781 (0.86), 782 (0.92), 835 (0.83), 840 (0.96), 846 (0.68), 865 (0.88), 896 (0.77), 903 (0.69), 909 (1.13), 910 (0.83), 917 (0.82), 918 (0.48), 922 (0.57), 928 (0.61), 935 (0.54), 937 (0.65), 942 (0.63), 945 (0.92), 964 (0.68), 972 (0.58), 984 (0.85), 1022 (0.79), 1051 (0.96), 1070 (1.07), 1120 (0.87), 1131 (0.84), 1139 (0.87), 1143 (0.95), 1157 (0.84), 1157 (0.85), 1187 (0.26), 1196 (0.28), 2720 (−0.96), 2735 (−0.97), 2834 (−1.33), 2852 (−1.32), 2 × 3118 (−0.87). Here q is in the reciprocal axes of the conventional cell.", "In DFT the crystal is stable at the wavevectors that were calculated, near the volume that zero-point motion gives it, and hasn't been tested elsewhere. It is stable throughout the zone in the learned potential PET-OMat, on a structure that the potential relaxed and DFT didn't. Left out are defects, melting and other changes of phase, and any anharmonicity beyond the modes' shift with strain. The spins keep their order at 0 K, so what its loss does to the volume, which makes Invar and other magnets shrink, is left out too."], "on_the_method": {"caveats": ["The wavevectors were chosen by the learned potential PET-OMat, which gives 8.7 × 10⁻⁶/K for the mean coefficient, on a structure that the potential relaxed and DFT didn't. In our tests on smaller cells such a set typically missed a denser one's mean coefficient by 1%, and one time in ten by 4%.", "For the middle third (459 cm⁻¹, 72% on O) those are 0.90 and 2.3, and for the highest (1134 cm⁻¹, 44% on O) 0.78 and 0.7. In our test, a finer set of wavevectors typically moved such a parameter by under 0.1, but by up to 0.4, and a frequency by up to 6%."]}}, "run_times": {"this_calculation": ["PBEsol single point, 190 runs (spin-polarised): from 17 s (50 atoms, 54 k-points) to 5.7 min (100 atoms, 30 k-points) on 16 vCPUs, summing to 3.4 h.", "PBEsol relaxation (50 atoms, 24 k-points, spin-polarised, 7 steps): 40 s on 16 vCPUs (Intel Xeon).", "The learned potential PET-OMat, relaxation, and quasi-harmonic phonons in supercells (50-atom unit cell): 5.4 min on 16 vCPUs (AMD EPYC).", "Together these used 55 vCPU-hours."]}}